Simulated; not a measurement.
{"property": "capture of carriers at a defect's level", "host": "β-Si₃N₄", "formula": "Si3N4", "space_group": "P6_3/m", "defect": "B on a site of Si next to an interstitial O", "symbol": "B_Si–O_i", "level": "(-2/-3)", "method": "Every value is calculated by DFT, and not measured, in our plane-wave PAW DFT code. Each is under its method's name: the screened hybrid HSE06; DD-r²SCAN, which is r²SCAN with a share of 1/ε∞ = 0.248 of unscreened exact exchange; the middle-range hybrid HISS; or plain r²SCAN, whose gap is too narrow. The cell has 168 sites, on r²SCAN's lattice, with one mean-value k-point and smooth cutoffs centred on 510 eV (HSE06 and HISS) and 540 eV (DD-r²SCAN and r²SCAN). Each charge's start came from a search of many sites, shapes and spins in r²SCAN and HSE06, on an earlier build. HSE06 relaxed those starts. To find two states that a downhill path joins, one charge's structure is then given the other charge and relaxed. Each method relaxed both states at those spins, and followed each along the line through the minima, with closed shells kept unpolarised. Lower electronic states were searched for at both minima's structures, and not at the other points. The points take a looser SCF tolerance than the default, which moved a test's energy by under 0.2 meV. Where the carrier leaves its orbital on the defect, the difference of the two curves is extended as a straight line. Levels have Kumagai and Oba's correction (Phys. Rev. B 89, 195205), and count from that method's own band edges. The ions beyond the cell are added, as a second vibration that a point charge displaces, to the relaxation energies, Huang–Rhys factors, light, barriers and cross-sections. Cross-sections follow Alkauskas, Yan and Van de Walle (Phys. Rev. B 90, 075202), on each method's anharmonic curves. All take HSE06's electron–phonon coupling with the bands within 26 meV of the edge, uncorrected for the cell's charge, and a point charge's Sommerfeld factor at HSE06's harmonic mean mass. That analysis is by our own code. There is no spin–orbit coupling, dispersion term, vibrational entropy or narrowing of the gap by vibrations.", "lab_check": {"result": "This kind missed most of the marks that were set before it was compared with measurements. Only its levels passed. The figures are HSE06's, mostly for Si, Ge and GaN, and no gate oxide or silicon nitride was checked.", "levels": "Passed in HSE06 and DD-r²SCAN, and missed in the other two. 55 of 57 were found, and missed by 0.13 eV on average (10% of the gap), and by up to 0.67. DD-r²SCAN's missed by 0.13, HISS's by 0.18 and r²SCAN's by 0.28. Differences within a host missed by 0.14 eV, which is 90% of their mean size, though those over 0.2 eV had the right sign in 93% of pairs. The only three in oxides (Ga₂O₃ and ZnO) were all about 0.4 eV too shallow (34 to 71% of their depth). HSE06's gaps of GaN and AlN are 8% too narrow, and the other hybrids' 5 to 16% too wide. Oxides' gaps may be further off.", "relaxation_energies": "Missed. 20 were too large by 0.17 eV on average (53% of the measured mean), as an offset and not a factor, and the other hybrids' were larger still. In GaN about 0.07 eV of that comes from how the measured ones are defined. Changes within a host were good to 28%, and those over 0.1 eV had the right sign in 96% of pairs. Ten phonon energies were 37% too low, largely as they leave out the ions beyond the cell.", "light": "Missed. All 16 energies were too low, by 0.45 eV on average (17%; DD-r²SCAN's missed by 12% and HISS's by 11%) and by up to 1.3 in ZnO, though changes over 0.2 eV within a host all had the right sign. Ten widths in GaN were within 11% on average, but their order was unreliable.", "cross_sections": "Missed badly. 30 of 44 got a value. The 16 that release under three times their relaxation energy were off by a median factor of 10, and by up to 10⁵. The other 14 were off by a median factor of about 6,000, and by up to 10¹⁰ or more, nearly all too low, as were all 7 at attractive centres.", "barriers": "Missed. The cross-sections' own had a value for only 11, which missed by 0.02 eV on average, or as much as their size. Of the 16 classical barriers on the curves, 8 were under 0.1 eV, and the rest were 0.12 to 2.3 eV. So a high barrier or a small cross-section here doesn't show that the real capture is slow."}, "known_error": "A random sample, of 69 levels of 25 defects, was repeated in HSE06 in a cell about twice as large, at one k-point. In gaps over 2 eV the levels moved by 0.3% of the gap on average, the relaxation energies by 1.5% of their mean and the barriers by 5% of theirs. In narrower gaps those were 1.3%, 7% and 27%, the last mostly in a few cases. Cross-sections typically moved under twofold, but at worst by over 10⁵ (in Ge). By the later, fuller set of those repeats, about one in nine distances between the minima, and one in seven Huang–Rhys factors, moved by 10% or more. Searching 26 crossings in all coordinates changed their barriers by about 20% of their mean, and lowered 5 by over 0.1 eV. In a small cell, VASP's HSE06 repeated 172 sums of the two relaxation energies to 0.3% of their mean in the wider gaps, and to 0.5% in the narrower. In one more it ended in another electronic state, and was 55% higher. A barrier that rests on an extended curve is rough. Searching 61 defects again, with three times the random moves, found a lower state at 7 of their 183 stable charges (4%).", "definitions": "Q is the mass-weighted distance along the straight line from the higher charge's minimum (x = 0) to the lower's (x = 1). A charge's relaxation energy is its energy at the other's structure above its own minimum. Its phonon energy is from the cell's curvature along Q about that minimum, and its Huang–Rhys factor counts the phonons in its relaxation. A barrier on the curves is the least classical energy at which the two states meet, with the carrier at its band's edge. Tunnelling or a crossing off the line can make a real activation energy far lower, and a repulsive centre's field adds to it. Marcus's is (released − λ)²/4λ, for the mean relaxation energy λ, where the two are within twofold. A capture is inverted if it releases more than the final charge's relaxation energy. Light's energies are vertical ones, between the level and that band's edge. They're given where they lie in the gap and both charges keep the carrier on the defect, and don't show that it glows. A width is at half height, for a Gaussian. It takes one vibration along the line for all those in the cell, and so is narrower than they would give wherever soft and stiff ones both take part. A cross-section is for direct capture by many phonons alone, into one final structure, and is the coefficient over √(3kT/m), with the density-of-states mass. It leaves out capture through excited or hydrogen-like states, other vibrations, Auger capture and light, so a real one can be far larger. The carrier is taken to be in its band, though many oxides trap holes by themselves. A host's atom between the sites, with an empty site beside it, has sometimes just swung aside by about 1 Å, with its bonds whole. A small v is a vacancy.", "notes_with_values_in_HSE06_unless_they_name_another_method": ["Some of these results are doubtful; see the notes after them."], "band_gap_eV": {"HSE06": 5.77, "DD-r²SCAN": 6.95, "HISS": 6.62, "r²SCAN": 4.99}, "level_above_valence_band_eV": {"HSE06": 2.24, "DD-r²SCAN": 2.83, "HISS": 2.74, "r²SCAN": 1.67}, "distance_between_the_minima_u½Å": {"HSE06": 2.68, "DD-r²SCAN": 1.58, "HISS": 1.48, "r²SCAN": 2.59}, "longest_move_of_an_atom_Å": {"HSE06": 0.32, "DD-r²SCAN": 0.13, "HISS": 0.13, "r²SCAN": 0.31}, "part_of_each_relaxation_energy_from_ions_beyond_the_cell_eV": 0.21, "states": [{"charge": -2, "net_spin_μB": 1, "structure_in_HSE06": "One Si lies between the sites, with 1 O at 1.62 Å and 3 N at 1.73 to 1.76 Å. One O lies between the sites, with 2 Si at 1.62 to 1.81 Å. One B lies on a 4-fold site of Si, with 4 N at 1.56 to 1.64 Å. A 4-fold site of Si is empty, 1.21 Å from the Si, 2.82 Å from the O and 3.12 Å from the B.", "relaxation_is_a_rough_one_from_an_extended_curve_in": "r²SCAN", "relaxation_energy_eV": {"HSE06": 0.89, "DD-r²SCAN": 0.96, "HISS": 1.0, "r²SCAN": 0.62}, "phonon_energy_meV": {"HSE06": 31, "DD-r²SCAN": 49, "HISS": 54, "r²SCAN": 29}, "Huang_Rhys_factor": {"HSE06": 24.0, "DD-r²SCAN": 17.0, "HISS": 16.0, "r²SCAN": 16.0}}, {"charge": -3, "net_spin_μB": 0, "structure_in_HSE06": "One Si lies between the sites, with 1 O at 1.65 Å and 3 N at 1.72 to 1.75 Å. One O lies between the sites, with 2 Si at 1.65 to 1.69 Å. One B lies on a 4-fold site of Si, with 4 N at 1.56 to 1.64 Å. A 4-fold site of Si is empty, 1.03 Å from the Si, 2.68 Å from the O and 3.10 Å from the B. Of the host's other atoms, these have drawn apart: Si–N from 1.73 to 2.54 Å.", "relaxation_energy_eV": {"HSE06": 0.97, "DD-r²SCAN": 1.03, "HISS": 1.06, "r²SCAN": 0.9}, "phonon_energy_meV": {"HSE06": 32, "DD-r²SCAN": 55, "HISS": 59, "r²SCAN": 32}, "Huang_Rhys_factor": {"HSE06": 25.0, "DD-r²SCAN": 17.0, "HISS": 16.0, "r²SCAN": 23.0}}], "electron_capture": {"reaction": "B_Si–O_i(-2) + e⁻ → B_Si–O_i(-3)", "centre": "repulsive", "energy_released_eV": {"HSE06": 3.53, "DD-r²SCAN": 4.12, "HISS": 3.88, "r²SCAN": 3.32}, "barrier_on_the_curves_eV": {"HSE06": "over 2.5", "DD-r²SCAN": 2.26, "HISS": 1.84, "r²SCAN": "over 2.5"}, "Marcus's_barrier_eV": {"HSE06": 1.82, "DD-r²SCAN": 2.46, "HISS": 1.98, "r²SCAN": 2.16}, "emitted_light_eV": {"HSE06": 2.56, "DD-r²SCAN": 3.09, "HISS": 2.83, "r²SCAN": 2.42}, "its_width_at_0_K_eV": {"HSE06": 0.51, "DD-r²SCAN": 0.62, "HISS": 0.64, "r²SCAN": 0.51}, "absorbed_light_that_frees_the_carrier_eV": {"HSE06": 4.42, "DD-r²SCAN": 5.08, "HISS": 4.88}, "doubts_on_the_cross_section": "In HSE06 the capture releases over three times its relaxation energy, where one vibration gives far too little, and other routes usually take over. The coupling along the line is very weak, as it is where symmetry forbids it, so other vibrations, or a band just past the edge, may carry the capture. A point charge overstates the repulsion of so heavy or weakly screened a carrier.", "direct_multiphonon_cross_section_at_300_K_cm²": {"HSE06": "under 1e-24", "DD-r²SCAN": "under 1e-24", "r²SCAN": "under 1e-24"}, "in_HSE06": {"coupling_eV_per_u½Å": 0.0006, "coupling_taken_at": "B_Si–O_i(-2)", "Sommerfeld_factor_at_300_K": 1.1e-05}}, "hole_capture": {"reaction": "B_Si–O_i(-3) + h⁺ → B_Si–O_i(-2)", "centre": "attractive", "energy_released_eV": {"HSE06": 2.24, "DD-r²SCAN": 2.83, "HISS": 2.74, "r²SCAN": 1.67}, "barrier_rests_on_an_extended_curve_in": "HSE06, DD-r²SCAN, HISS and r²SCAN", "barrier_on_the_curves_eV": {"HSE06": "0.6 to 1.0, by where the extension begins", "DD-r²SCAN": 1.08, "HISS": 0.87, "r²SCAN": "0.4 to 0.7, by where the extension begins"}, "Marcus's_barrier_eV": {"HSE06": 0.46, "DD-r²SCAN": 0.85, "HISS": 0.71, "r²SCAN": 0.27}, "emitted_light_eV": {"HSE06": 1.35, "DD-r²SCAN": 1.87, "HISS": 1.74}, "its_width_at_0_K_eV": {"DD-r²SCAN": 0.59, "HISS": 0.62}, "absorbed_light_that_frees_the_carrier_eV": {"HSE06": 3.21, "DD-r²SCAN": 3.86, "HISS": 3.8, "r²SCAN": 2.56}, "doubts_on_the_cross_section": "An attractive centre often captures much faster through its hydrogen-like states.", "direct_multiphonon_cross_section_at_300_K_cm²": {"DD-r²SCAN": 8.1e-20}, "in_HSE06": {"coupling_eV_per_u½Å": 0.028, "coupling_taken_at": "B_Si–O_i(-2)", "Sommerfeld_factor_at_300_K": 62.0}}, "agreement_between_methods": {"the_level_lies": {"in the gap's lower half": "HSE06, DD-r²SCAN, HISS and r²SCAN"}, "the_lower_barrier_on_the_curves_is": {"the hole's": "DD-r²SCAN and HISS"}, "the_electron's_capture_is": {"inverted": "HSE06, DD-r²SCAN, HISS and r²SCAN"}, "the_hole's_capture_is": {"inverted": "HSE06, DD-r²SCAN, HISS and r²SCAN"}, "range_of_λ_among_the_hybrids_as_percent_of_its_mean": 10}, "atoms_in_HSE06": {"orbital_that_takes_the_carrier": "By Löwdin's projections at x = 0.5 and one k-point, which can make like atoms differ, it has 68% on N7 (mostly p), 6% on N8 (mostly p) and 6% on N9 (mostly p), and 3% on the half of the atoms that is furthest from the defect.", "bonds_and_near_distances_that_change_most_Å_from_-2_to_-3": ["Si2–N10 2.105 → 2.545", "Si2–O1 1.809 → 1.685", "Si3–N7 1.723 → 1.634", "Si4–N7 1.721 → 1.633", "N10–Si6 1.695 → 1.650", "Si5–N10 1.696 → 1.653"], "columns": "atom | place at x = 0, in Å from the defect's middle | move to x = 1, in Å | moments at x = 0 and 1, in μB | Bader charges likewise", "nearest_atoms": ["Si1 | -0.12 -0.55 0.33 | 0.14 -0.11 0.00 | 0.00 0.00 | 3.21 3.21", "O1 | -1.51 0.27 0.39 | 0.06 -0.19 -0.02 | 0.00 0.00 | -1.68 -1.69", "B1 | 0.76 1.51 -1.10 | 0.01 -0.02 0.00 | 0.00 0.00 | 2.25 2.25", "N1 | 2.21 2.09 -1.12 | 0.00 0.00 0.01 | 0.00 0.00 | -2.34 -2.34", "N2 | 0.74 -0.09 -1.09 | 0.04 -0.02 -0.02 | 0.00 0.00 | -2.33 -2.34", "N3 | 0.11 2.07 0.27 | -0.03 -0.07 0.00 | 0.00 0.00 | -2.30 -2.32", "N4 | -0.08 1.96 -2.44 | 0.00 -0.01 0.00 | 0.00 0.00 | -2.32 -2.32", "N5 | -0.60 -2.23 0.36 | 0.04 -0.07 0.00 | 0.00 0.00 | -2.39 -2.39", "N6 | 0.76 -0.19 1.81 | 0.03 -0.01 0.02 | 0.00 0.00 | -2.40 -2.40", "Si2 | -1.63 2.07 0.35 | 0.01 -0.32 -0.01 | 0.00 0.00 | 3.18 3.19", "N7 | 2.33 -2.34 0.37 | -0.03 0.04 0.01 | 0.68 0.00 | -1.70 -2.31", "Si3 | 3.88 -1.58 0.38 | -0.09 -0.03 0.00 | 0.05 0.00 | 3.18 3.17", "Si4 | 2.06 -4.04 0.37 | -0.01 0.13 0.00 | 0.05 0.00 | 3.18 3.17", "N8 | 2.24 -2.25 -2.42 | 0.01 0.00 -0.12 | 0.06 0.00 | -2.35 -2.39", "N9 | 2.25 -2.26 3.18 | 0.01 0.00 0.11 | 0.05 0.00 | -2.36 -2.39", "Si5 | 0.00 4.88 0.37 | -0.01 0.06 0.00 | 0.00 0.00 | 3.17 3.17", "N10 | -1.54 4.17 0.39 | 0.01 0.12 0.00 | 0.00 0.00 | -2.32 -2.30", "Si6 | -2.85 5.25 0.39 | -0.01 0.03 0.00 | 0.00 0.00 | 3.17 3.17"]}, "curves_in_HSE06": {"columns": "x | Q in u½Å | the cell's energy in eV above its own minimum, of B_Si–O_i(-2) | of B_Si–O_i(-3). Brackets mark a point that the curve leaves out, as one charge's electrons are changing their state there or before it, and a dash one that wasn't obtained.", "points": ["-1.28 | -3.41 | 2.689 | 5.287", "-1.03 | -2.77 | 1.476 | 3.741", "-0.76 | -2.03 | 0.668 | 2.545", "-0.43 | -1.16 | 0.183 | 1.589", "0.00 | 0.00 | 0.000 | 0.765", "0.25 | 0.67 | 0.048 | 0.440", "0.50 | 1.34 | 0.183 | 0.203", "0.75 | 2.01 | 0.398 | 0.053", "1.00 | 2.68 | (0.681) | 0.000", "1.41 | 3.78 | (0.908) | 0.167", "1.77 | 4.73 | – | 0.630", "2.11 | 5.65 | – | 1.426", "2.45 | 6.56 | – | 2.625"]}, "repeats": {"HSE06_in_84_sites_at_one_k_point": {"note": "A relaxation energy is a rough one, from an extended curve.", "level_above_valence_band_eV": 2.25, "distance_u½Å": 2.55, "relaxation_energies_eV": [0.85, 0.96], "barriers_eV": {"electron": "over 2.5"}}, "HSE06_in_336_sites_at_one_k_point": {"level_above_valence_band_eV": 2.26, "distance_u½Å": 2.71, "relaxation_energies_eV": [0.89, 0.97], "barriers_eV": {"electron": "over 2.5", "hole": "0.6 to 1.2, by where the extension begins"}, "cross_sections_at_300_K_cm²": {"electron": "under 1e-24"}}}, "host_crystal": {"primitive_cell_Å": ["0.0000 0.0000 -2.9061", "3.8027 -6.5865 0.0000", "-7.6055 0.0000 0.0000"], "supercell_matrix": [[0, 2, 1], [0, 1, -1], [-4, -1, 0]], "nearest_image_Å": 13.2, "means_over_directions_in_r²SCAN": {"optical_permittivity": 4.02, "static_permittivity": 7.75, "mean_longitudinal_optical_phonon_meV": 130}, "masses_of_one_band_and_valley_in_HSE06": {"electron": {"density_of_states": 0.71, "harmonic_mean": 0.47}, "hole": {"density_of_states": 1.0, "harmonic_mean": 0.96}}}, "notes_on_the_results": {"notes_with_values_in_HSE06_unless_they_name_another_method": ["This B_Si–O_i(-2) lies 0.52 eV above the lowest that was found at that charge, which is no longer the defect as it's named. The level between the two charges' lowest states is at 2.76 eV from the valence band's edge.", "B_Si–O_i(-2) is never the lowest charge among the forms that keep its name (a negative U), by at least 0.81 eV: -1 and -3 are equal at 3.04 eV from the valence band's edge.", "In the search for starts this pair at -2 and -3 lay above its separated parts at every Fermi level, so there it isn't bound, and would last only while they can't move.", "In HSE06 the range of the hole's barrier includes an extension from a point at which two orbitals seem to mix, which tends to be too high.", "In HSE06 the carrier changes its orbital on the defect between the minima. The curves keep to one orbital, so barriers beyond that change are less sure.", "In HISS an atom ended over 0.25 Å from its start, so the values are for another structure than HSE06's."]}, "run_times": ["HSE06 relaxation and search for lower electronic states in our DFT code, 3 runs (169 atoms): 19 to 31 s each on one H100.", "HSE06 in our DFT code: both charges' relaxations, the points of both curves, and the searches for lower electronic states, 3 runs (85 to 337 atoms): 79 to 361 s each on one H100.", "HSE06 relaxation of the perfect supercell, and band edges in the primitive cell, in our DFT code, 3 runs (84 to 336 atoms): 9 to 15 s each on one H200.", "HSE06 electron–phonon couplings with the band edges in our DFT code, 2 runs (169 to 337 atoms): 133 to 338 s each on one H100.", "DD-r²SCAN in our DFT code: both charges' relaxations, the points of both curves, and the searches for lower electronic states (169 atoms): 179 s on one H100.", "DD-r²SCAN relaxation of the perfect supercell, and band edges in the primitive cell, in our DFT code (168 atoms): 16 s on one H200.", "HISS in our DFT code: both charges' relaxations, the points of both curves, and the searches for lower electronic states (169 atoms): 225 s on one H100.", "HISS relaxation of the perfect supercell, and band edges in the primitive cell, in our DFT code (168 atoms): 27 s on one H200.", "r²SCAN in our DFT code: both charges' relaxations, the points of both curves, and the searches for lower electronic states (169 atoms): 637 s on 32 vCPUs (AMD EPYC 9755).", "r²SCAN relaxation of the perfect supercell, and band edges in the primitive cell, in our DFT code (168 atoms): 9 s on 32 vCPUs (AMD EPYC).", "HSE06 search for the two states' crossing in all coordinates, in our DFT code (169 atoms): 515 s on one H100."]}